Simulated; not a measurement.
{"formula": "CaGe2O5", "space_group": "C2/c", "property": "point defect", "of": {"defect": "Sb on Ge's site", "site": ["Ge", "4a", 0, 0, 0]}, "method": {"name": "DD-RSH-CAM supercell at one k-point, with the atoms held where r²SCAN left them after a search in PBEsol, and corrected for its size", "program": "VASP 6.6.1, with our DFT code for the band gap and the permittivities, and pydefect 0.10.1 for the correction", "known_error": "Seventeen donors' levels were 0.19 eV from measured ones on average, but the six deeper than 0.1 eV were 0.4 off and the worst 1.7."}, "notes": ["VASP then ran DD-RSH-CAM on four of the defect's structures and on the perfect cell, with the atoms held. Those are the states that were stable in r²SCAN or might become so, and the hybrid hasn't tested any other charge. The valence-band top is the perfect cell's highest level, moved by r²SCAN's step from its k-point to the true top, and the gap of 6.4 eV is DD-RSH-CAM's by our DFT code. DD-RSH-CAM's share of exact exchange falls from 100% at short range to 28% at long range, which is the inverse of the crystal's electronic permittivity, and is half way between at 0.3 Å.", "Only the nearest neighbours are listed, so longer bonds may be left out.", "In our tests on nine oxides of Zn, Cd or main-group metals, DD-RSH-CAM's gap was always wider than the measured one, by 0.7 eV on average. So this gap may be too wide, and levels may lie nearer one edge or both than is given.", "The remaining notes are on the crystal's structure and ground state.", "A measured crystal that otherwise matches it is reported with a distortion to a lower symmetry, which the calculated one lacks.", "The gap in r²SCAN is typically 20 to 30% too narrow, by our tests."], "caution": "Some of these results are doubtful; see the notes after them.", "values": {"host_band_gap_eV": 6.37, "stable_charges": [1, -1], "transition_levels": [{"charges": "+1/-1", "above_valence_band_eV": 5.76, "below_conduction_band_eV": 0.61}]}, "structure": {"cell": {"a": 6.558, "b": 8.786, "c": 6.887, "beta": 113.21}, "sites": [["Ca", "4e", 0, 0.3291, 0.25], ["Ge", "4a", 0, 0, 0], ["Ge", "4e", 0, 0.685, 0.25], ["O", "4e", 0, 0.0689, 0.25], ["O", "8f", 0.1055, 0.202, 0.6017], ["O", "8f", 0.1934, 0.44, 0.9267]], "relaxed_in": "r²SCAN", "starting_structure": "a calculated one from the Materials Project"}, "ground_state": {"method": "r²SCAN", "program": "our DFT code", "energy_above_hull_meV_per_atom": 0, "magnetic_order": "none"}, "notes_on_the_results": {"notes": ["Charges from +1 to −1 were calculated, in a supercell of 80 atoms whose images lie 9.8 Å apart. There, at one mean-value k-point, away from Γ, VASP relaxed 13 defect structures with PBEsol, and then, with r²SCAN, the best at each charge that the defect held. A relaxation stops, often at its first step in the second functional, once it is predicted to gain under 4 meV more in the first or 8 meV in the second, and that gain is counted. One that runs out of steps may have up to 50 meV left. The size correction (after Kumagai and Oba) uses a static permittivity of 10.7 to 12.2 by axis. Of two sites it is on the one that is lowest at a charge of +1, by 1.44 eV in PBEsol. Its other charges were started only there, and on another site its levels may differ.", "As the Fermi level rises through the gap, the defect's charge goes from +1 to −1. (+1/−1) lies 5.76 eV above the valence-band top and 0.61 eV below the conduction-band bottom. It takes more than one electron at once (negative U), and there the charge 0 lies 0.39 eV higher.", "Counting from the valence-band top, the study from r²SCAN's energies, in HSE06's gap of 4.6 eV, has (+1/0) at 4.04 eV; (0/−1) at 4.21 eV. That puts (+1/0) 0.59 eV and (0/−1) 0.42 eV below HSE06's conduction-band bottom. That study's energy at a charge of 0 isn't plain r²SCAN's, whose self-interaction tends to spread a carrier. The trapped electron's energy is taken from its orbital, as calculated in the same structure without that carrier. Not all of that study's levels are settled.", "At a charge of +1, it has 6 O at 1.91 to 2.00 Å, where Ge had 6 O at 1.82 to 1.94 Å. At a charge of −1, it has 5 O at 1.99 to 2.27 Å, where Ge had 6 O at 1.82 to 1.94 Å (of which 1 O is now 2.53 Å away), and one O atom has moved 1.2 Å away from the defect's site.", "At a charge of −1, DD-RSH-CAM leaves a force of 1.5 eV/Å, net of any in the perfect cell, on an atom, so that state might gain up to some tenths of an eV by relaxing. With self-interaction taken out, the study in r²SCAN traps an electron 0.59 eV from the conduction-band bottom, at a charge of 0. Methods can differ by half an eV or more on such a carrier, even on one structure.", "Another form of this crystal is 2 meV per atom lower, so this one may be unstable to a distortion that this supercell can't hold."]}, "run_times": {"this_property": ["Our DFT code, r²SCAN DFPT permittivity and Born charges with their ground state (16 atoms, 48 k-points, further k-points of its own for the field's response): 16 s on 16 vCPUs (AMD EPYC).", "Our DFT code, RPA@r²SCAN dielectric matrix at one q-point with its ground state (16 atoms, 3 k-points, 761 empty bands, 150 eV screening cutoff): 12 s on 16 vCPUs (Intel Xeon).", "Our DFT code, DD-RSH-CAM single point (16 atoms, 30 k-points): 35 s on 16 vCPUs (Intel Xeon).", "Our DFT code, DD-RSH-CAM's screened stand-in single point with band energies (16 atoms, 30 k-points, bands at 1 k-point): 47 s on 16 vCPUs (Intel Xeon).", "Our DFT code, r²SCAN single point (16 atoms, 48 k-points): 11 s on 4 vCPUs (Intel Xeon).", "Our DFT code, HSE06 single point with band energies (16 atoms, 30 k-points, bands at 1 k-point): 35 s on 16 vCPUs (Intel Xeon).", "Our DFT code, r²SCAN single point with band energies (16 atoms, 135 k-points, bands at 4 k-points): 22 s on 4 vCPUs (Intel Xeon).", "Our DFT code, r²SCAN DFPT Γ-point phonons, permittivity and Born charges with their ground state (16 atoms, 48 k-points, further k-points of its own for the field's response): 35 s on 16 vCPUs (AMD EPYC).", "pydefect, finite-size charge corrections, 19 runs: 2 to 3 s each on 4 vCPUs (AMD EPYC), summing to 41 s.", "Its runs, timed or not, include those on the perfect crystal, and the semilocal search for the defect's structures."]}}